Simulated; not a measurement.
{"formula": "K3Ca3IO8", "space_group": "R-3m", "property": "effective masses", "method": {"name": "r²SCAN without spin–orbit coupling or phonons, as the bare bands' conductivity masses, averaged over each edge's carriers at 300 K", "program": "The DFT code and BoltzTraP2 26.3.1"}, "notes": ["A carrier's mass is the harmonic mean over directions.", "The distance to the next band is the least at one k-point, among the states within 0.1 eV of the edge.", "The remaining notes are on the crystal's structure and ground state.", "The gap in r²SCAN is typically 20 to 30% too narrow, by our tests."], "caution": "Some of these results are doubtful; see the notes after them.", "structure": {"cell": {"a": 6.859, "c": 18.581}, "sites": [["K", "9d", 0.5, 0, 0.5], ["Ca", "9e", 0.5, 0, 0], ["I", "3a", 0, 0, 0], ["O", "6c", 0, 0, 0.273], ["O", "18h", 0.1323, 0.8677, 0.0576]], "relaxed_in": "r²SCAN", "starting_structure": "a calculated one from the Alexandria database"}, "values": {"electron_mass_mₑ": 0.57, "electron_masses_by_direction_mₑ": {"in the ab plane": 0.54, "along c": 0.64}, "electron_density_of_states_mass_mₑ": 0.56, "effective_density_of_conduction_states_at_300_K_per_cm3": 1.1e+19, "conduction_bottom_at": "Γ", "distance_to_the_next_conduction_band_eV": 3.35, "hole_mass_mₑ": 2.4, "hole_masses_by_direction_mₑ": {"in the ab plane": 2.0, "along c": 3.7}, "hole_density_of_states_mass_mₑ": 3.9, "effective_density_of_valence_states_at_300_K_per_cm3": 2e+20, "valence_top_at": "Γ", "distance_to_the_next_valence_band_eV": 0.0}, "ground_state": {"method": "r²SCAN", "program": "dft", "energy_above_hull_meV_per_atom": 41, "magnetic_order": "none"}, "notes_on_the_results": {"notes": ["Two bands meet at the valence top, to within 5 meV.", "The gap of these bands, 1.24 eV, is well under HSE06's with spin–orbit coupling, 2.28, so their edges may be other states than the real ones, or have other shapes."], "on_the_method": {"known_error": "These bands' gap is far from HSE06's, which our tests don't cover, and a light band's mass can then be off by a factor of two or more."}}, "run_times": {"this_property": ["r²SCAN single point with band energies (15 atoms, 50 k-points, bands at 32 k-points): 24 s on 4 vCPUs (Intel Xeon).", "r²SCAN single point with band energies, 4 runs (15 atoms, 50 k-points): from 14 s (bands at 66 k-points) to 18 s (bands at 320 k-points) on 16 vCPUs (Intel Xeon), summing to 61 s.", "BoltzTraP2, band interpolation and Boltzmann transport (15 atoms, 4 bands, 234 irreducible k-points): 3 s on 4 vCPUs (AMD EPYC).", "Together these used 18 vCPU-minutes."]}}